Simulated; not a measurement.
{"formula": "Ba8Zn2In3", "space_group": "P2/m", "property": "relaxed structure and formation energy", "method": {"name": "r²SCAN", "program": "dft", "known_error": "On alloys and other crystals with few anions or none in our tests, it missed measured formation enthalpies by 0.05 eV per atom and volumes by 1.5% on average. Its competing phases and elements may have used any of our builds. Put on one zero, their energies agreed within 0.13 meV per atom in nine of ten, but about one magnetic run in fifty ended in another state."}, "notes": ["A learned potential took the relaxation's first steps, and DFT finished it. No distortion of lower symmetry was looked for, except any that an order of spins or orbitals brings, so the crystal may be unstable against one.", "The hull is built from a list of measured and predicted phases of these elements, in the same method. Most of those were relaxed by a learned potential and then loosely by DFT, which in a few left the potential's cell as it was.", "The states at the Fermi level are averaged over about 0.1 eV.", "A label such as Ba1 counts that element's sites, in the structure's order.", "The formation energy is relative to bcc Ba, hcp Zn and tetragonal In.", "Our list of phases has no other structure of this formula, so none was compared."], "caution": "Some of these results are doubtful; see the notes after them.", "structure": {"cell": {"a": 9.408, "b": 6.05, "c": 10.378, "beta": 114.44}, "sites": [["Ba", "2m", 0.259, 0, 0.8429], ["Ba", "2m", 0.3635, 0, 0.2828], ["Ba", "2n", 0.0609, 0.5, 0.1973], ["Ba", "2n", 0.2893, 0.5, 0.6135], ["Zn", "2m", 0.1094, 0, 0.4613], ["In", "1a", 0, 0, 0], ["In", "2n", 0.3736, 0.5, 0.0538]], "relaxed_in": "r²SCAN", "before_relaxation": {"source": "a calculated one from the Alexandria database", "space_group": "Cmmm", "cell": {"a": 9.879, "b": 18.308, "c": 6.244}, "sites": [["Ba", "4i", 0, 0.1862, 0], ["Ba", "4i", 0, 0.397, 0], ["Ba", "8q", 0.219, 0.116, 0.5], ["Zn", "4j", 0, 0.273, 0.5], ["In", "2c", 0.5, 0, 0.5], ["In", "4g", 0.1554, 0, 0]]}}, "values": {"formation_energy_eV_per_atom": -0.287, "energy_above_hull_meV_per_atom": 83, "cohesive_energy_eV_per_atom": 2.32, "band_gap_eV": 0.0, "states_at_fermi_level_per_eV_per_atom": 0.67, "unenhanced_sommerfeld_coefficient_mJ_per_K2_per_mol_of_atoms": 1.58, "density_g_per_cm3": 4.86, "volume_Å3_per_atom": 41.36, "magnetic_order": "antiferromagnetic", "kind_of_order_is_decided_in_this_method": true, "net_moment_μB_per_formula_unit": 0.0, "dimensions_of_bonding": 3, "is_polar": false, "nearest_neighbours_Å": {"Zn–Zn": 2.5, "In–In": 3.02, "Ba–In": 3.45, "Ba–Zn": 3.51}, "neighbours": {"Ba1": "3 In (1 at 3.45 and 2 at 3.63 Å), 2 Zn at 3.60 and 3.61 Å and 7 Ba at 3.93 to 4.35 Å", "Ba2": "3 In (1 at 3.46 and 2 at 3.87 Å), 1 Zn at 3.58 Å and 7 Ba at 3.99 to 4.26 Å", "Ba3": "4 In (2 at 3.56, 1 at 3.81 and 1 at 3.83 Å), 7 Ba at 3.77 to 4.48 Å and 2 Zn at 3.98 Å", "Ba4": "2 Zn at 3.51 Å, 1 In at 3.59 Å and 6 Ba at 3.93 to 4.48 Å [1 more In at 4.30 Å]", "Zn": "1 Zn at 2.50 Å and 7 Ba at 3.51 to 3.98 Å", "In1": "8 Ba (2 at 3.45, 2 at 3.46 and 4 at 3.56 Å) [cube]", "In2": "1 In at 3.02 Å and 7 Ba at 3.59 to 3.87 Å"}, "lowest_mixture_of_other_formulas": [{"formula": "Ba28In11", "space_group": "Imm2", "share_of_atoms": 0.812, "formation_energy_eV_per_atom": -0.395, "structure_is_by_analogy": true}, {"formula": "BaZn5", "space_group": "Cmcm", "share_of_atoms": 0.185, "formation_energy_eV_per_atom": -0.26, "structure_is_from": "the Materials Project"}, {"formula": "BaIn", "space_group": "Cmcm", "share_of_atoms": 0.004, "formation_energy_eV_per_atom": -0.579, "structure_is_from": "the Materials Project"}], "energy_above_that_mixture_meV_per_atom": 83}, "notes_on_the_results": {"notes": ["The crystal's relaxation began in space group Cmmm with 13 atoms in the primitive cell, and didn't keep that symmetry.", "DFT often gives a metal weak moments that the real one lacks, so this one's may not be real.", "Against the structure on which the magnetic orders were first compared, the lowest one's relaxation strains the crystal by up to 2.2% and shifts atoms by up to 1.14 Å."]}, "run_times": {"relaxation_and_ground_state": ["The learned potential PET-MAD, first guess at the structure, which DFT may not use (13 atoms): 12 s on 4 vCPUs (AMD EPYC).", "r²SCAN single point, 4 runs (13 atoms): from 17 s (60 k-points, light settings) to 4.2 min (60 k-points, spin-polarised, light settings) on 4 vCPUs (Intel Xeon), summing to 7.8 min.", "r²SCAN single point, 27 runs (spin-polarised): from 13 s (13 atoms, 80 k-points, light settings) to 88 s (26 atoms, 40 k-points, light settings) on 16 vCPUs, summing to 15 min.", "r²SCAN relaxation, 13 runs (spin-polarised): from 55 s (13 atoms, 192 k-points, 3 steps) to 7.3 min (26 atoms, 36 k-points, 16 steps) on 16 vCPUs (AMD EPYC), summing to 28 min.", "r²SCAN single point with band energies (26 atoms, 128 k-points, bands at 100 k-points, spin-polarised): 3.8 min on 16 vCPUs (AMD EPYC).", "Together these used 13 vCPU-hours."]}}